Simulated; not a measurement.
{"formula": "K2BaThO4", "space_group": "P2/m", "property": "spin–orbit splittings at the band edges", "method": {"name": "r²SCAN with spin–orbit coupling", "program": "dft", "known_error": "In our tests on 11 semiconductors with no atom heavier than tellurium, r²SCAN's split-off energies were typically 5% under the measured ones (in Carrier and Wei, arXiv:cond-mat/0403409), while its gaps are usually too narrow, and its spin splittings have had only one test against measurement (Sakano et al., arXiv:1205.3005)."}, "notes": ["The bands, and so the gap, were made self-consistent with spin–orbit coupling, with no atom moved.", "The crystal has an inversion, which with time reversal keeps every level twofold, so no band's spins are split.", "The remaining notes are on the crystal's structure and ground state.", "The gap in r²SCAN is typically 20 to 30% too narrow, by our tests.", "With spin–orbit coupling a gap in r²SCAN is usually too narrow, so it needn't be nearer the real one than the gap without."], "structure": {"cell": {"a": 6.641, "b": 3.757, "c": 6.707, "beta": 110.67}, "sites": [["K", "1a", 0, 0, 0], ["K", "1f", 0, 0.5, 0.5], ["Ba", "1e", 0.5, 0.5, 0], ["Th", "1g", 0.5, 0, 0.5], ["O", "2m", 0.3069, 0, 0.719], ["O", "2n", 0.3031, 0.5, 0.2935]], "relaxed_in": "r²SCAN", "starting_structure": "a calculated one from the Alexandria database"}, "values": {"r²SCAN_gap_without_the_coupling_eV": 3.57, "r²SCAN_gap_with_the_coupling_eV": 3.45, "valence_top_at": "Γ", "conduction_bottom_at": "Γ", "valence_spin_splitting_meV": 0, "valence_spin_splitting_coefficient_α_eV_Å": 0, "conduction_spin_splitting_meV": 0, "conduction_spin_splitting_coefficient_α_eV_Å": 0}, "ground_state": {"method": "r²SCAN", "program": "dft", "energy_above_hull_meV_per_atom": 28, "magnetic_order": "none"}, "notes_on_the_results": {"notes": ["Without the coupling, neither edge is a threefold level that lies clear of the other bands, so no split-off energy is given."]}, "run_times": {"this_property": ["r²SCAN+SOC single point with band energies (8 atoms, 54 k-points, with a search for the band edges over many further k-points): 17 s on 16 vCPUs (Intel Xeon)."]}}